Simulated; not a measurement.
{"formula": "BaSr2O3", "space_group": "P-3m1", "property": "point defect", "of": {"defect": "Ba on Sr's site"}, "method": {"name": "HSE06 supercell at one k-point, with the atoms held where r²SCAN left them after a search in PBEsol, and corrected for its size", "program": "VASP 6.6.1, with our DFT code for the band gap and the permittivities, and pydefect 0.10.1 for the correction", "known_error": "This sort of defect wasn't checked systematically, but donors' levels deeper than 0.1 eV were 0.3 eV from measured ones on average, and anion vacancies' 0.5 eV."}, "notes": ["Charges from +4 to −2 were calculated, in a supercell of 54 atoms whose images lie 11.2 Å apart. There, at one mean-value k-point, away from Γ, VASP relaxed 22 defect structures with PBEsol, and then, with r²SCAN, the best at each charge that the defect held. A relaxation stops, often at its first step in the second functional, once it is predicted to gain under 4 meV more in the first or 8 meV in the second, and that gain is counted. One that runs out of steps may have up to 50 meV left. The size correction (after Kumagai and Oba) uses a static permittivity of 23 to 25 by axis.", "An electron that might trap itself beside it wasn't sought.", "The remaining notes are on the crystal's structure and ground state.", "The gap in r²SCAN is typically 20 to 30% too narrow, by our tests."], "caution": "Some of these results are doubtful; see the notes after them.", "structure": {"cell": {"a": 3.731, "c": 9.195}, "sites": [["Ba", "1a", 0, 0, 0], ["Sr", "2d", "1/3", "2/3", 0.3404], ["O", "1b", 0, 0, 0.5], ["O", "2d", "1/3", "2/3", 0.8189]], "relaxed_in": "r²SCAN", "starting_structure": "a calculated one from the Open Quantum Materials Database"}, "values": {"stable_charges": null, "transition_levels": null}, "ground_state": {"method": "r²SCAN", "program": "our DFT code", "energy_above_hull_meV_per_atom": 20, "magnetic_order": "none"}, "notes_on_the_results": {"notes": ["VASP then ran HSE06 on three of the defect's structures and on the perfect cell, with the atoms held. Those are the states that were stable in r²SCAN or might become so, and the hybrid hasn't tested any other charge. The valence-band top is the perfect cell's highest level, moved by r²SCAN's step from its k-point to the true top, and the gap of 4.2 eV is HSE06's by our DFT code.", "Its levels in HSE06 aren't settled, since the study in r²SCAN, with self-interaction taken out, traps a hole on it, and the hybrid binds it less than that study does, and by under 0.6 eV if at all, on a structure from that study.", "Counting from the valence-band top, the study from r²SCAN's energies, in the same gap, has (+1/0) at 0.67 eV. Not all of that study's levels are settled.", "These further numbers aren't settled. By HSE06's own states, at +1 and 0, (+1/0) lies 0.26 eV above the valence-band top."]}, "run_times": {"this_property": ["Our DFT code, r²SCAN single point (6 atoms, 72 k-points): 3 s on 4 vCPUs (Intel Xeon 6975P-C).", "Our DFT code, HSE06 single point with band energies (6 atoms, 50 k-points, bands at 1 k-point): 14 s on 16 vCPUs (AMD EPYC).", "Our DFT code, r²SCAN single point with band energies (6 atoms, 243 k-points, bands at 4 k-points): 5 s on 4 vCPUs (Intel Xeon 6975P-C).", "Our DFT code, r²SCAN DFPT Γ-point phonons, permittivity and Born charges with their ground state (6 atoms, 72 k-points, further k-points of its own for the field's response): 23 s on 4 vCPUs (Intel Xeon Platinum 8488C).", "pydefect, finite-size charge corrections, 27 runs: 2 to 4 s each on 4 vCPUs, summing to 65 s.", "Its runs, timed or not, include those on the perfect crystal, and the semilocal search for the defect's structures."]}}